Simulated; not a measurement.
{"formula": "RbPH2Cl8", "space_group": "P-1", "property": "effective masses", "method": {"name": "r²SCAN+rVV10 without spin–orbit coupling or phonons, as the bare bands' conductivity masses, averaged over each edge's carriers at 300 K", "program": "The DFT code and BoltzTraP2 26.3.1"}, "notes": ["A carrier's mass is the harmonic mean over directions.", "The distance to the next band is the least at one k-point, among the states within 0.1 eV of the edge.", "Coordinates of k are in the reciprocal axes of the conventional cell.", "The remaining notes are on the crystal's structure and ground state.", "The gap of a halide in r²SCAN+rVV10 is typically 25 to 35% too narrow, by our tests."], "caution": "Some of these results are doubtful; see the notes after them.", "values": {"electron_mass_mₑ": 3.0, "electron_masses_by_direction_mₑ": {"at 22° from [1−11]": 1.9, "at 18° from [1−1−1]": 2.7, "at 14° from [110]": 9.7}, "electron_density_of_states_mass_mₑ": 3.0, "effective_density_of_conduction_states_at_300_K_per_cm3": 1.3e+20, "conduction_bottom_at": "Γ", "distance_to_the_next_conduction_band_eV": 3.32, "hole_mass_mₑ": 6.4, "hole_masses_by_direction_mₑ": {"at 5° from the normal to the bc plane": 3.2, "at 2° from c": 8.0, "normal to the ac plane": 33}, "hole_density_of_states_mass_mₑ": 8.3, "effective_density_of_valence_states_at_300_K_per_cm3": 6e+20, "valence_top_at": "zone-boundary point k = (0.5, 0, 0.5)", "distance_to_the_next_valence_band_eV": 0.09}, "structure": {"cell": {"a": 6.086, "b": 6.193, "c": 7.589, "alpha": 74.53, "beta": 83.72, "gamma": 83.23}, "sites": [["Rb", "1a", 0, 0, 0], ["P", "1g", 0, 0.5, 0.5], ["H", "2i", 0.3913, 0.2112, 0.2759], ["Cl", "2i", 0.0959, 0.5413, 0.7544], ["Cl", "2i", 0.1999, 0.1765, 0.5463], ["Cl", "2i", 0.2811, 0.6663, 0.3562], ["Cl", "2i", 0.4594, 0.2092, 0.1075]], "relaxed_in": "r²SCAN+rVV10", "starting_structure": "a calculated one from the Alexandria database"}, "ground_state": {"method": "r²SCAN+rVV10", "program": "dft", "energy_above_hull_meV_per_atom": 23, "magnetic_order": "none"}, "notes_on_the_results": {"notes": ["The remaining notes are on the crystal's structure and ground state.", "The crystal's strongest bonds, judged by their lengths, formed layers before its relaxation, and now form a three-dimensional network."], "on_the_method": {"known_error": "We have no test on bands as narrow as its electrons' and holes', whose masses depend strongly on the functional, and whose real carriers often hop as small polarons."}}, "run_times": {"this_property": ["r²SCAN+rVV10 single point with band energies, 5 runs (12 atoms, 36 k-points): from 11 s (bands at 87 k-points) to 23 s (bands at 310 k-points) on 16 vCPUs (Intel Xeon), summing to 83 s.", "r²SCAN+rVV10 single point with band energies (12 atoms, 36 k-points, bands at 1 k-point): 13 s on 4 vCPUs (Intel Xeon).", "BoltzTraP2, band interpolation and Boltzmann transport (12 atoms, 4 bands, 458 irreducible k-points): 6 s on 4 vCPUs (AMD EPYC).", "Together these used 23 vCPU-minutes."]}}